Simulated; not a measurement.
{"formula": "Cs2AcUS4", "space_group": "P2/m", "property": "electric field gradients and quadrupole couplings", "method": {"name": "r²SCAN+rVV10", "program": "dft", "known_error": "In our tests on 74 crystals, none a known magnet or with a U, 83 quadrupole couplings lay typically 10% from the measured ones, but small ones can be far off, and in four salts with nearly degenerate d orbitals Fe's Mössbauer splittings were mostly 1.6 to 3 times too large."}, "notes": ["The gradients are for atoms at rest. Vzz is the tensor's principal value of largest size. A coupling is the size of eQVzz/h, for the isotope's tabulated quadrupole moment Q (Stone, IAEA, INDC(NDS)-0833, 2021). A site's number counts its element's sites in the structure's order.", "Spin–orbit coupling is left out, which can move the gradients at and beside U. In our tests it moved some heavy elements' by next to nothing, and Bi's in Bi₂Se₃ by over half.", "We haven't compared a gradient at Ac with measurement, so the known error doesn't cover it.", "The gradients are those of the magnetic state, whose order, uneven filling of the orbitals or slight distortion can give a site a gradient or an asymmetry that the structure's symmetry forbids. Where it makes a site's atoms differ, the largest is given. An NQR line leaves out the hyperfine field of that order, which would split it.", "The remaining notes are on the crystal's structure and ground state.", "A partly filled 5f shell has several states in r²SCAN, and a calculation can end in one that is up to 0.1 eV per atom above the lowest, with another gap and another ranking of the magnetic orders.", "The ground state's moments on uranium are the spins alone, without the orbital moments that spin–orbit coupling brings. The real moments on uranium, and their order, may be quite different, or they may vanish.", "r²SCAN puts the filled 5f levels of uranium too high and the empty ones too low, so the real gap may be much wider than r²SCAN's.", "r²SCAN+rVV10 can choose the wrong magnetic order, or give one to a crystal that really has none."], "caution": "Some of these results are doubtful; see the notes after them.", "structure": {"cell": {"a": 7.493, "b": 4.321, "c": 8.427, "beta": 107.23}, "sites": [["Cs", "1a", 0, 0, 0], ["Cs", "1e", 0.5, 0.5, 0], ["Ac", "1f", 0, 0.5, 0.5], ["U", "1g", 0.5, 0, 0.5], ["S", "2m", 0.2439, 0, 0.6933], ["S", "2n", 0.2834, 0.5, 0.3128]], "relaxed_in": "r²SCAN+rVV10", "starting_structure": "a calculated one from the Alexandria database"}, "values": {"sites": {"Cs1": {"Vzz_1e21_V_per_m2": -11.8, "asymmetry": 0.14, "isotope": "133Cs", "quadrupole_coupling_size_MHz": 0.981, "highest_NQR_line_MHz": 0.21}, "Cs2": {"Vzz_1e21_V_per_m2": -14.4, "asymmetry": 0.14, "isotope": "133Cs", "quadrupole_coupling_size_MHz": 1.19, "highest_NQR_line_MHz": 0.255}, "Ac": {"Vzz_1e21_V_per_m2": 18.2, "asymmetry": 0.35}, "U": {"Vzz_1e21_V_per_m2": null}, "S1": {"Vzz_1e21_V_per_m2": -1.08, "asymmetry": 0.86, "Vzz_axis": "along b", "isotope": "33S", "quadrupole_coupling_size_MHz": 1.8, "highest_NQR_line_MHz": 1.01}, "S2": {"Vzz_1e21_V_per_m2": -0.86, "asymmetry": 0.77, "Vzz_axis": "towards a neighbouring Ac", "isotope": "33S", "quadrupole_coupling_size_MHz": 1.45, "highest_NQR_line_MHz": 0.792}}}, "ground_state": {"method": "r²SCAN+rVV10", "program": "dft", "energy_above_hull_meV_per_atom": 14, "magnetic_order": "ferromagnetic", "kind_of_order_is_decided_in_this_method": false}, "notes_on_the_results": {"notes": ["In 10²¹ V/m², Vzz comes out as +14.5 (asymmetry 0.35) at U. That isn't given as a value, since the f shell may be partly filled, and this calculation can't be relied on for which of its orbitals are filled.", "By Löwdin's projections, S1's p orbital along the axis of Vzz holds 1.58 electrons, and the two across it 1.55 each on average; S2's p orbital along the axis of Vzz holds 1.57 electrons, and the two across it 1.55 each on average. These counts move charge from anions to cations, so they compare only between sites with like neighbours, and to about 0.03 electron. In our tests an imbalance of under 0.2 electron followed the gradient poorly.", "Where the asymmetry is near 1, Vzz's sign and axis say little.", "The remaining notes are on the crystal's structure and ground state.", "The magnetic order is undecided, since the lowest states are too close to rank with confidence."]}, "run_times": {"this_property": ["r²SCAN+rVV10 single point with electric field gradients (8 atoms, 1,560 k-points, spin-polarised): 10 min on 32 vCPUs (Intel Xeon).", "r²SCAN+rVV10 single point with electric field gradients (8 atoms, 756 k-points, spin-polarised): 8.3 min on 16 vCPUs (Intel Xeon).", "r²SCAN+rVV10 single point (8 atoms, 384 k-points, spin-polarised): 7.4 min on 16 vCPUs (Intel Xeon).", "Together these used 9.5 vCPU-hours."]}}